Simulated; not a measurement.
{"formula": "Ra2AgO3", "space_group": "Immm", "property": "relaxed structure and formation energy", "method": {"name": "r²SCAN", "program": "dft", "known_error": "On oxides and halides in our tests, it missed measured formation enthalpies by 0.07 eV per atom and volumes by 1% on average."}, "notes": ["A learned potential took the relaxation's first steps, and DFT finished it. No distortion of lower symmetry was looked for, except any that an order of spins or orbitals brings, so the crystal may be unstable against one.", "The values with spin–orbit coupling rest on a further run, with no atom moved. All the others leave it out.", "The hull is built from a list of measured and predicted phases of these elements, in the same method. Most of those were relaxed by a learned potential and then loosely by DFT, which in a few left the potential's cell as it was.", "In our tests the cohesive energies of 22 transition metals missed by 0.4 eV per atom on average, and a compound carries its elements' errors in proportion.", "The states at the Fermi level are averaged over about 0.1 eV.", "A label such as O1 counts that element's sites, in the structure's order.", "The formation energy is relative to fcc Ag, bcc Ra and O₂ molecules.", "Our list of phases has no other structure of this formula, so none was compared.", "Nearly all the compounds of Ra from which the hull is built are copies of like elements' compounds, so a missing competing phase is likelier than usual.", "Radium has no stable isotope, so this crystal is radioactive."], "caution": "Some of these results are doubtful; see the notes after them.", "values": {"formation_energy_eV_per_atom": -1.901, "energy_above_hull_meV_per_atom": 0, "cohesive_energy_eV_per_atom": 4.29, "band_gap_eV": 0.0, "states_at_fermi_level_per_eV_per_atom": 0.1, "unenhanced_sommerfeld_coefficient_mJ_per_K2_per_mol_of_atoms": 0.24, "density_g_per_cm3": 8.58, "volume_Å3_per_atom": 19.61, "magnetic_order": "none", "formation_energy_with_spin_orbit_eV_per_atom": -1.905, "band_gap_with_spin_orbit_eV": 0.0, "states_at_fermi_level_with_spin_orbit_per_eV_per_atom": 0.1, "dimensions_of_bonding": 3, "is_polar": false, "nearest_neighbours_Å": {"Ag–O": 2.13, "Ra–O": 2.75}, "neighbours": {"Ag": "4 O (2 at 2.13 and 2 at 2.19 Å) [AgO₄ square]", "Ra": "7 O (1 at 2.75, 2 at 2.81 and 4 at 2.93 Å)", "O1": "2 Ag at 2.19 Å (180° apart) and 4 Ra at 2.81 Å", "O2": "1 Ag at 2.13 Å and 5 Ra (1 at 2.75 and 4 at 2.93 Å)"}, "shortest_distances_of_other_pairs_Å": {"Ag–Ra": 3.56, "Ag–Ag": 3.89, "Ra–Ra": 3.89}, "lowest_mixture_of_other_formulas": [{"formula": "RaAgO2", "space_group": "P4/mmm", "share_of_atoms": 0.667, "formation_energy_eV_per_atom": -1.507, "structure_is_by_analogy": true}, {"formula": "RaO", "space_group": "Fm-3m", "share_of_atoms": 0.333, "formation_energy_eV_per_atom": -2.527, "structure_is_by_analogy": true}], "energy_above_that_mixture_meV_per_atom": -54}, "structure": {"cell": {"a": 3.89, "b": 4.378, "c": 13.817}, "sites": [["Ag", "2a", 0, 0, 0], ["Ra", "4i", 0, 0, 0.3536], ["O", "2d", 0.5, 0, 0.5], ["O", "4i", 0, 0, 0.1544]], "relaxed_in": "r²SCAN", "before_relaxation": {"source": "a guess, made by putting other elements into another crystal's structure, with its cell estimated from like compounds, by learned potentials and a fit to DFT's volumes", "space_group": "Immm", "cell": {"a": 3.838, "b": 4.404, "c": 13.896}, "sites": [["Ag", "2a", 0, 0, 0], ["Ra", "4i", 0, 0, 0.3566], ["O", "2d", 0.5, 0, 0.5], ["O", "4i", 0, 0, 0.1622]]}}, "notes_on_the_results": {"notes": ["Through its 4 O, Ag shares edges with 8 Ra, and corners with 2 Ag (Ag–O–Ag 180°) and 2 Ra. Through its 7 O, Ra shares faces with 2 Ra, edges with 4 Ag and 7 Ra, and corners with 1 Ag and 6 Ra.", "The relaxed crystal is itself among the listed phases, one built by analogy with a form of Ba₂CuO₃.", "No lower state came from starting with parallel or opposed spins.", "By the formula's charges, there are holes on its Ag or its anions, which r²SCAN may spread too far. So the real crystal may have moments or a gap, as most other salts with such holes do in our calculations."]}, "run_times": {"relaxation_and_ground_state": ["The learned potential PET-MAD, first guess at the structure, which DFT may not use (6 atoms): 18 s on 4 vCPUs (Intel Xeon).", "r²SCAN single point, 9 runs: from 11 s (6 atoms, 240 k-points, light settings) to 47 s (6 atoms, 784 k-points) on 4 vCPUs (Intel Xeon), summing to 3.8 min.", "r²SCAN single point, 3 runs (12 atoms, spin-polarised, light settings): from 18 s (120 k-points) to 26 s (128 k-points) on 16 vCPUs (Intel Xeon), summing to 63 s.", "r²SCAN relaxation (6 atoms, 336 k-points, 7 steps): 99 s on 4 vCPUs (Intel Xeon).", "r²SCAN single point with band energies (6 atoms, 392 k-points, bands at 340 k-points): 14 s on 16 vCPUs (Intel Xeon).", "r²SCAN single point with density of states (6 atoms, 243 k-points, 1,944-point k-mesh for the density of states): 37 s on 4 vCPUs (Intel Xeon).", "r²SCAN+SOC single point with density of states (6 atoms, 243 k-points, 1,944-point k-mesh for the density of states): 90 s on 16 vCPUs (Intel Xeon).", "Together these used 70 vCPU-minutes."]}}